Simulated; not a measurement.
{"formula": "ScZrSi", "space_group": "P-62m", "property": "magnetic moments under pressure", "method": {"name": "r²SCAN, from cells of slightly less and more volume with the shape and atoms relaxed, at 0 K", "program": "dft", "known_error": "In our tests of r²SCAN on three strongly magnetic metals, the net moment's fall with pressure was within 12% of the measured one in two of them, but three times too small in YFe₂, and in 29 crystals whose d ln m/d ln V was 1 or more, another meta-GGA found no magnetic order in half, and typically differed by a factor of two in the rest."}, "caution": "The crystal's structure or ground state is in some doubt; see the notes after the results.", "structure": {"cell": {"a": 7.342, "c": 3.796}, "sites": [["Sc", "3f", 0.2594, 0, 0], ["Zr", "3g", 0.5945, 0, 0.5], ["Si", "1b", 0, 0, 0.5], ["Si", "2c", "1/3", "2/3", 0]], "relaxed_in": "r²SCAN", "starting_structure": "a calculated one from the Alexandria database"}, "values": {"log_moment_slope_with_log_volume": 2.0, "hydrostatic_bulk_modulus_GPa": 109}, "ground_state": {"method": "r²SCAN", "program": "dft", "energy_above_hull_meV_per_atom": 62, "magnetic_order": "antiferromagnetic"}, "notes_on_the_results": {"notes": ["With 2% less and more volume (steps of 0.02 in ln V), and the shape and atoms relaxed, in the same magnetic order, the pressure changes by +2.26 and −2.09 GPa, which is a bulk modulus of 109 GPa. Each 1% of volume changes a by 0.29% and c by 0.43%.", "The integral of the spin density's size, which is 0.28 μB per atom, changes by −3.94% when squeezed and by +4.05% when stretched, so d ln m/d ln V is 2.00.", "The remaining notes are on the crystal's structure and ground state.", "DFT often gives a metal weak moments that the real one lacks, so this one's may not be real."]}, "run_times": {"this_property": ["r²SCAN relaxation in a fixed cell, 8 runs (18 atoms, 300 k-points, spin-polarised): from 2.4 min (2 steps) to 5.9 min (4 steps) on 16 vCPUs (Intel Xeon), summing to 35 min."]}}